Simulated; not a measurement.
{"formula": "MgZnS2", "space_group": "R3m", "property": "Seebeck coefficient against doping and temperature", "of": {"carriers": "electrons"}, "method": {"name": "Boltzmann equation at a constant relaxation time, on r²SCAN's bands with spin–orbit coupling", "program": "The DFT code and BoltzTraP2 26.3.1", "known_error": "In our only tests with gaps over 1 eV in r²SCAN, on three oxides and TiCoSb, whose gaps reach 2.2 eV, it fell short of all 14 measured coefficients, typically by a third."}, "notes": ["BoltzTraP2 interpolated the bands from 207 k-points that symmetry leaves distinct, and misses further points near the edges by about 1 meV.", "Each mass is that of one parabolic band with as many electrons and the same conductivity or Seebeck coefficient.", "The values without an axis are for grains of all orientations side by side.", "While one sign of carrier conducts, the coefficient depends on how the relaxation time changes with energy, and not on its length. The second set of values has scattering in proportion to the density of states, which in doped crystals missed measurements by more, nearly always falling short, and sometimes had the wrong sign.", "The highest power factor is sought among the dopings of 10¹⁷ to 10²¹ per cm³ that give the coefficient the carriers' own sign, and leave the Fermi level within 0.5 eV of the gap.", "Doping only moves the Fermi level in the static crystal's bands, which is crude at 10²¹ per cm³. Phonon drag and polarons are left out, and whether the crystal can be so doped or so heated isn't calculated.", "The remaining notes are on the crystal's structure and ground state.", "The gap in r²SCAN is typically 20 to 30% too narrow, by our tests."], "caution": "Some of these results are doubtful; see the notes after them.", "structure": {"cell": {"a": 3.904, "c": 19.182}, "sites": [["Mg", "3a", 0, 0, 0], ["Zn", "3a", 0, 0, 0.4997], ["S", "3a", 0, 0, 0.378], ["S", "3a", 0, 0, 0.8721]], "relaxed_in": "r²SCAN", "starting_structure": "a calculated one from the Alexandria database"}, "values": {"net_doping_per_cm3": [1e+18, 1e+19, 1e+20, 1e+21], "seebeck_coefficient_microvolt_per_K": {"300 K": [-304, -129, -34, null], "600 K": [-395, -206, -68, null], "900 K": [-450, -257, -98, null]}, "seebeck_coefficient_with_scattering_by_density_of_states_microvolt_per_K": {"300 K": [-255, -91, -16, null], "600 K": [-342, -158, -34, null], "900 K": [-394, -203, -53, null]}, "seebeck_coefficient_by_axis_microvolt_per_K": {"a": {"300 K": [-305, -129, -35, null], "600 K": [-395, -206, -68, null], "900 K": [-451, -258, -100, null]}, "c": {"300 K": [-304, -128, -33, null], "600 K": [-393, -204, -65, null], "900 K": [-447, -254, -95, null]}}, "conductivity_over_relaxation_time_1e18_per_ohm_m_s": {"300 K": [0.12, 1.2, 9.9, null], "600 K": [0.11, 1.1, 9.8, null], "900 K": [0.11, 1.1, 9.5, null]}, "conductivity_over_relaxation_time_by_axis_1e18_per_ohm_m_s": {"a": {"300 K": [0.13, 1.3, 11, null], "600 K": [0.13, 1.2, 11, null], "900 K": [0.12, 1.2, 11, null]}, "c": {"300 K": [0.097, 0.93, 7.7, null], "600 K": [0.091, 0.89, 7.5, null], "900 K": [0.086, 0.84, 7.2, null]}}, "fermi_level_above_the_conduction_band_bottom_eV": {"300 K": [-0.02, 0.06, 0.31, null], "600 K": [-0.11, 0.03, 0.3, null], "900 K": [-0.21, -0.02, 0.28, null]}, "conductivity_mass_in_electron_masses": {"300 K": [0.23, 0.24, 0.28, null], "600 K": [0.25, 0.25, 0.29, null], "900 K": [0.26, 0.26, 0.3, null]}, "seebeck_mass_in_electron_masses": {"300 K": [0.23, 0.23, 0.25, null], "600 K": [0.23, 0.23, 0.25, null], "900 K": [0.24, 0.24, 0.25, null]}, "highest_power_factor_over_relaxation_time_1e10_W_per_m_K2_s": {"300 K": 2.0, "600 K": 5.4, "900 K": 9.6}, "doping_at_that_power_factor_per_cm3": {"300 K": 1e+19, "600 K": 3e+19, "900 K": 5e+19}, "seebeck_coefficient_at_that_power_factor_microvolt_per_K": {"300 K": -129, "600 K": -135, "900 K": -136}, "gap_of_these_bands_eV": 3.01}, "ground_state": {"method": "r²SCAN", "program": "dft", "energy_above_hull_meV_per_atom": 34, "magnetic_order": "none"}, "notes_on_the_results": {"notes": ["The bands have a gap of 3.01 eV, against a gap of 3.03 eV without spin–orbit coupling.", "Within 0.3 eV of their bottom, the conduction bands have minima at Γ (one valley).", "A null Seebeck coefficient at one doping is where the Fermi level would lie over 0.5 eV beyond the gap, which wasn't calculated."]}, "run_times": {"this_property": ["r²SCAN+SOC single point with band energies, 2 runs (4 atoms, 108 k-points): 7 s (bands at 64 k-points) and 9 s (bands at 58 k-points) on 4 vCPUs (AMD EPYC).", "r²SCAN+SOC single point with band energies (4 atoms, 108 k-points, bands at 113 k-points): 5 s on 16 vCPUs (AMD EPYC).", "BoltzTraP2, band interpolation and Boltzmann transport (4 atoms, 12 bands, 207 irreducible k-points): 8 s on 4 vCPUs (AMD EPYC).", "BoltzTraP2, band interpolation and search for valleys (4 atoms, 12 bands, 207 irreducible k-points): 4 s on 4 vCPUs (AMD EPYC).", "Together these used 3.2 vCPU-minutes."]}}